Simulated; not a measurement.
{"formula": "Ba2PtIrN2", "space_group": "Pmmm", "property": "Bader charges", "method": {"name": "r²SCAN, with Bader's analysis of the density", "program": "our DFT code", "known_error": "In our tests on over 100 crystals, our DFT code's and VASP's mean charges of an element differed by 0.01 e in the median, and by about 0.3 e at most, in perchlorates, where our DFT code's match a calculation with all the electrons."}, "notes": ["Sites are numbered by element in the order of the structure's list, and are given only where an element's atoms differ by 0.05 e or more.", "A Bader charge is not an oxidation state: in a salt it's usually smaller, and in an alloy it also counts how the atoms share the space.", "Our own script averages the atoms' charges, and gives any maximum of the density on a bond between two like atoms of a non-metal or metalloid to those atoms.", "Electrons between the atoms, as in an electride, count as an atom's unless the density has a maximum there.", "The values leave out spin–orbit coupling."], "caution": "The crystal's structure or ground state is in some doubt; see the notes after the results.", "structure": {"cell": {"a": 3.786, "b": 3.844, "c": 8.588}, "sites": [["Ba", "2q", 0, 0, 0.2539], ["Pt", "1f", 0.5, 0.5, 0], ["Ir", "1h", 0.5, 0.5, 0.5], ["N", "1b", 0.5, 0, 0], ["N", "1g", 0, 0.5, 0.5]], "relaxed_in": "r²SCAN", "starting_structure": "a calculated one from the Open Quantum Materials Database"}, "values": {"mean_charges_e": {"Ba": 1.37, "Pt": -0.1, "Ir": -0.16, "N": -1.24}, "charges_of_unlike_sites_e": {"N1": -1.2, "N2": -1.28}, "mean_basin_volumes_Å3": {"Ba": 24.1, "Pt": 25.9, "Ir": 26.2, "N": 12.4}}, "ground_state": {"method": "r²SCAN", "program": "our DFT code", "energy_above_hull_meV_per_atom": 57, "magnetic_order": "none"}, "notes_on_the_results": {"notes": ["The remaining notes are on the crystal's structure and ground state.", "The crystal lies 57 meV per atom above another structure of this formula, one from our own calculations in space group I4/mmm."]}, "run_times": {"this_property": ["Our DFT code, r²SCAN single point with Bader charges (6 atoms, 648 k-points): 17 s on 4 vCPUs (AMD EPYC)."]}}